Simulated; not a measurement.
{"material": "amorphous Al₀.₈Hf₀.₂O₁.₆ on monolayer WSe₂", "family": "amorphous insulators on monolayer channels", "design": {"channel": "WSe2", "host": "Al", "guest": "Hf", "share": 0.2, "nitrogen": 0}, "what": "one periodic stack of amorphous Al₀.₈Hf₀.₂O₁.₆ and monolayer WSe₂, with two interfaces", "formula": "Al44Hf11W12H8O92Se24", "method": "A stack is periodic, with one perfect trigonal prismatic sheet of 12 formula units between the two faces of a film of the insulator. The film was melted and quenched alone by the learned potential PET-MAD, with every mass set to 25 u, and four hydrogens on each face, which extra anions balance (two H₂O in an oxide). Restraints kept it within 21 Å, the anions apart, and each hydrogen on an anion near its face. That potential, with D3's dispersion, laid the sheet on the film and set the stack's height. Then r²SCAN+rVV10 relaxed its atoms for up to about eight steps at Γ, and r²SCAN at one other k-point lined up the sheet and the film's middle by the potentials at their atoms. The insulator's edges are medians over 6 cells of the glass alone, which PET-MAD quenched and r²SCAN relaxed. They are from PBE0 with 1/ε∞ of exact exchange, in one snapshot of PET-MAD's zero-point and 300 K vibrations. The sheet is cut from the 2H crystal, as r²SCAN+rVV10 relaxes that. Its edges are the free sheet's in HSE06, each moved as spin–orbit coupling moves r²SCAN's. The code is our DFT code, but for the crystal, the spin–orbit shifts and the glass's ε∞, which are VASP's.", "check_against_measurements": {"summary": "This method failed its check, against 20 barriers for holes by photoemission on MoS₂ and WS₂ of one or more layers. A change of insulator was 1.31 eV off (root mean square), where 0.5 was allowed and predicting no change gives 1.28. The values were 1.0 eV off, and the worst, one each of TiO₂ and ZnO, 2.5 eV. Three changes of channel on silica were 0.95 eV off, against 0.57. Six conduction edges by internal photoemission were from 0.4 eV too low to 1.4 eV too high. These figures are from before hydrogen was tethered to the anions in the melt. The channel's gap, which the barrier for electrons subtracts, is unchecked, as are the density, the permittivity and the bonds.", "properties": {}}, "caveats": ["The barriers rest on the dipoles of the film's faces, which the potential and the assumed amount of hydrogen set, and the standard errors leave that out. The potential feels no long-range field, and nothing keeps a film unpolarised. So a stack's barriers are for the film's middle, between faces whose own can differ by 2 eV. An insulator that is grown on a sheet may meet it quite differently, and its screening of the sheet's gap isn't included.", "A stack has a gap if r²SCAN gives it over 0.3 eV at its one k-point. The others are averaged in, and the mean is unsound if they are the majority.", "By our own rule, a cell is partly crystallised if its cations' strongest Bragg peak is over half a perfect crystal's. Glassy ones have 0.15 to 0.4 of it, and some lie between.", "The hybrid's gaps of these glasses can miss those of real films by about 2 eV either way. Silica's is 9.9 eV against a measured 8.9 (Afanas'ev and Stesmans, 2000).", "The quick quench leaves defects in some films, such as molecules of water, or silicon with under four anions."], "this_stack": {"electron_barrier_ev": 1.484, "hole_barrier_ev": 3.83, "r2scan_gap_at_one_k_point_ev": 2.256}, "mean_of_all_stacks": {"electron_barrier_ev": 1.613, "hole_barrier_ev": 3.702, "percent_with_a_gap": 100.0}, "partly_crystallised": false, "strongest_bragg_peak_of_the_cations": 0.209, "closest_pair_across_without_hydrogen": {"atoms": "Se–O", "angstrom": 2.87}, "hydrogens_on_no_anion": 0, "oxygens_with_two_or_more_hydrogens": 0, "quench_ps": 13.8, "structure_from_learned_potential": {"lattice_angstrom": [[11.424, 0.0, 0.0], [-5.712, 9.894, 0.0], [0.0, 0.0, 26.52]], "sites_fractional": [["W", 0.1541, 0.6555, 0.0618], ["Se", 0.8219, 0.3241, 0.9984], ["Se", 0.8198, 0.3204, 0.124], ["W", 0.3208, 0.9895, 0.0607], ["Se", 0.9851, 0.6543, 0.001], ["Se", 0.9871, 0.656, 0.1246], ["W", 0.1542, 0.1562, 0.0606], ["Se", 0.8217, 0.8215, 0.9978], ["Se", 0.8197, 0.823, 0.1238], ["W", 0.3206, 0.4888, 0.0607], ["Se", 0.9887, 0.1573, 0.9977], ["Se", 0.9873, 0.1551, 0.1234], ["W", 0.4884, 0.8222, 0.0604], ["Se", 0.1537, 0.4904, 0.9984], ["Se", 0.1546, 0.4889, 0.124], ["W", 0.4872, 0.3236, 0.06], ["Se", 0.1534, 0.9877, 0.9983], ["Se", 0.155, 0.9904, 0.1237], ["W", 0.6542, 0.6555, 0.0607], ["Se", 0.3202, 0.3227, 0.9975], ["Se", 0.321, 0.3225, 0.1232], ["W", 0.8222, 0.9891, 0.06], ["Se", 0.4874, 0.6552, 0.9978], ["Se", 0.4876, 0.6557, 0.1231], ["W", 0.6549, 0.1562, 0.0603], ["Se", 0.32, 0.8212, 0.9987], ["Se", 0.3227, 0.8238, 0.1234], ["W", 0.8186, 0.4877, 0.0621], ["Se", 0.4873, 0.1557, 0.9976], ["Se", 0.4874, 0.1573, 0.1221], ["W", 0.9866, 0.823, 0.0618], ["Se", 0.6552, 0.4895, 0.9978], ["Se", 0.6517, 0.4885, 0.1239], ["W", 0.9878, 0.3225, 0.0612], ["Se", 0.6546, 0.989, 0.9975], ["Se", 0.6559, 0.9889, 0.122], ["Al", 0.1512, 0.9209, 0.5782], ["O", 0.284, 0.6904, 0.5224], ["Al", 0.8457, 0.4346, 0.7452], ["O", 0.2356, 0.5673, 0.6232], ["Al", 0.3522, 0.6317, 0.6737], ["Al", 0.9389, 0.947, 0.6424], ["O", 0.8529, 0.174, 0.3954], ["O", 0.3834, 0.0998, 0.7598], ["Al", 0.2081, 0.6779, 0.585], ["Al", 0.6905, 0.827, 0.3429], ["O", 0.5066, 0.3897, 0.5883], ["Al", 0.376, 0.6685, 0.7915], ["Hf", 0.7998, 0.7283, 0.5545], ["Al", 0.9005, 0.936, 0.4419], ["O", 0.3425, 0.2323, 0.6903], ["O", 0.133, 0.0254, 0.7789], ["O", 0.2646, 0.168, 0.3602], ["O", 0.0368, 0.7073, 0.8055], ["O", 0.7592, 0.4768, 0.7929], ["O", 0.2593, 0.6752, 0.3311], ["O", 0.8245, 0.9314, 0.3047], ["O", 0.0632, 0.5083, 0.5537], ["Al", 0.9064, 0.6358, 0.4297], ["O", 0.5139, 0.3991, 0.374], ["O", 0.1028, 0.7418, 0.6078], ["O", 0.5379, 0.032, 0.2146], ["O", 0.2928, 0.4422, 0.3342], ["O", 0.7332, 0.5905, 0.4139], ["O", 0.6849, 0.3861, 0.5021], ["O", 0.1192, 0.7036, 0.9083], ["O", 0.7415, 0.2497, 0.7833], ["O", 0.8506, 0.6588, 0.882], ["O", 0.2216, 0.4899, 0.2551], ["Al", 0.592, 0.6541, 0.6592], ["O", 0.975, 0.8102, 0.4474], ["O", 0.6798, 0.7235, 0.6023], ["O", 0.4442, 0.3841, 0.7726], ["Al", 0.3461, 0.1465, 0.4992], ["O", 0.0218, 0.1155, 0.465], ["O", 0.7917, 0.3198, 0.6094], ["O", 0.8692, 0.9929, 0.7995], ["O", 0.7671, 0.5074, 0.3175], ["Al", 0.357, 0.3892, 0.8295], ["O", 0.4421, 0.0704, 0.5132], ["O", 0.2712, 0.7357, 0.813], ["O", 0.5464, 0.7311, 0.7978], ["Al", 0.0371, 0.7297, 0.6696], ["O", 0.065, 0.0792, 0.6798], ["O", 0.6869, 0.3399, 0.7076], ["O", 0.6395, 0.0711, 0.5599], ["Al", 0.8669, 0.1987, 0.3312], ["O", 0.7148, 0.1338, 0.301], ["O", 0.2318, 0.3114, 0.4242], ["Al", 0.0509, 0.1084, 0.8054], ["Al", 0.8875, 0.4787, 0.3442], ["Hf", 0.621, 0.09, 0.4887], ["Hf", 0.5719, 0.2892, 0.7809], ["Al", 0.3406, 0.3459, 0.3722], ["Al", 0.0743, 0.238, 0.6691], ["O", 0.3919, 0.0168, 0.311], ["O", 0.0283, 0.487, 0.7592], ["O", 0.9933, 0.2669, 0.6132], ["O", 0.9099, 0.5898, 0.705], ["Al", 0.5236, 0.0418, 0.6093], ["Al", 0.6592, 0.5467, 0.3488], ["O", 0.2476, 0.9594, 0.859], ["O", 0.2435, 0.1038, 0.5525], ["Al", 0.1169, 0.564, 0.4867], ["O", 0.7077, 0.7792, 0.7036], ["O", 0.5046, 0.1862, 0.6222], ["O", 0.4884, 0.6531, 0.4431], ["O", 0.2312, 0.6687, 0.4346], ["O", 0.0161, 0.2443, 0.7971], ["Al", 0.1695, 0.7768, 0.8505], ["Al", 0.2606, 0.0166, 0.3415], ["O", 0.5096, 0.7678, 0.6567], ["Al", 0.3554, 0.3794, 0.7167], ["Al", 0.1502, 0.3968, 0.5867], ["O", 0.7446, 0.8353, 0.4052], ["Al", 0.2996, 0.1087, 0.8186], ["O", 0.3708, 0.8817, 0.59], ["O", 0.8145, 0.2585, 0.4941], ["O", 0.5947, 0.6482, 0.3257], ["O", 0.9061, 0.2151, 0.6992], ["Hf", 0.8212, 0.1377, 0.7653], ["Al", 0.8177, 0.1714, 0.6349], ["O", 0.1915, 0.8628, 0.5143], ["O", 0.8166, 0.9984, 0.6384], ["Al", 0.3607, 0.8878, 0.5238], ["Al", 0.121, 0.2983, 0.4742], ["Al", 0.8856, 0.3082, 0.4335], ["Al", 0.1471, 0.1334, 0.4161], ["Al", 0.1505, 0.8918, 0.4521], ["Al", 0.801, 0.6798, 0.7112], ["O", 0.5727, 0.167, 0.427], ["O", 0.2221, 0.2144, 0.8366], ["O", 0.6674, 0.5499, 0.6736], ["O", 0.4497, 0.7785, 0.2466], ["Al", 0.8591, 0.6436, 0.8172], ["Al", 0.5645, 0.4305, 0.5267], ["Al", 0.7129, 0.8274, 0.7722], ["O", 0.4282, 0.5301, 0.6825], ["O", 0.9388, 0.8091, 0.6744], ["O", 0.6787, 0.958, 0.7421], ["Hf", 0.221, 0.0263, 0.7123], ["O", 0.4811, 0.8882, 0.4778], ["O", 0.9727, 0.3895, 0.3229], ["O", 0.0084, 0.0036, 0.3844], ["Hf", 0.4023, 0.6489, 0.3062], ["O", 0.184, 0.3474, 0.7194], ["Al", 0.9906, 0.0276, 0.3205], ["Hf", 0.8562, 0.4254, 0.5436], ["O", 0.024, 0.2002, 0.3095], ["Al", 0.1841, 0.7154, 0.3783], ["O", 0.2283, 0.0058, 0.6364], ["O", 0.1127, 0.9769, 0.2983], ["O", 0.4503, 0.315, 0.4806], ["O", 0.4678, 0.2233, 0.842], ["O", 0.9638, 0.5767, 0.4814], ["O", 0.7952, 0.5453, 0.5795], ["O", 0.2305, 0.0663, 0.4512], ["Al", 0.147, 0.6786, 0.7592], ["O", 0.9803, 0.8944, 0.5817], ["O", 0.2241, 0.3136, 0.6241], ["O", 0.2145, 0.883, 0.3898], ["O", 0.0052, 0.6322, 0.3757], ["O", 0.2795, 0.4875, 0.8065], ["O", 0.4594, 0.4796, 0.8795], ["O", 0.8013, 0.7256, 0.7765], ["Al", 0.1267, 0.383, 0.3065], ["Al", 0.6586, 0.7036, 0.4539], ["O", 0.0562, 0.4044, 0.4526], ["Al", 0.1254, 0.405, 0.7704], ["O", 0.7908, 0.8404, 0.4945], ["O", 0.2026, 0.3813, 0.5274], ["O", 0.8124, 0.3998, 0.4041], ["O", 0.2856, 0.6474, 0.731], ["O", 0.5425, 0.8397, 0.3336], ["Hf", 0.6623, 0.3832, 0.6377], ["Hf", 0.5347, 0.986, 0.2865], ["O", 0.1682, 0.8116, 0.7148], ["Hf", 0.3329, 0.2193, 0.6141], ["Al", 0.6606, 0.9161, 0.6761], ["O", 0.6403, 0.0577, 0.6565], ["Al", 0.3909, 0.7148, 0.4643], ["Hf", 0.6146, 0.3488, 0.4295], ["O", 0.6402, 0.5957, 0.507], ["H", 0.0942, 0.9215, 0.2688], ["H", 0.5967, 0.125, 0.2056], ["H", 0.187, 0.507, 0.2245], ["H", 0.4161, 0.7695, 0.2126], ["H", 0.7643, 0.6089, 0.8984], ["H", 0.0222, 0.666, 0.9101], ["H", 0.2932, 0.9877, 0.8911], ["H", 0.5078, 0.5753, 0.8729]]}, "structure_after_r2scan": {"lattice_angstrom": [[11.424, 0.0, 0.0], [-5.712, 9.894, 0.0], [0.0, 0.0, 26.52]], "sites_fractional": [["W", 0.0993, 0.5754, 0.0593], ["Se", 0.7654, 0.2421, 0.9959], ["Se", 0.765, 0.2414, 0.1214], ["W", 0.2651, 0.9083, 0.0587], ["Se", 0.9315, 0.5737, 0.9969], ["Se", 0.9317, 0.5751, 0.1221], ["W", 0.0991, 0.0757, 0.0587], ["Se", 0.7652, 0.7414, 0.9959], ["Se", 0.7654, 0.742, 0.122], ["W", 0.2655, 0.4088, 0.059], ["Se", 0.9323, 0.0756, 0.9957], ["Se", 0.9323, 0.0752, 0.1217], ["W", 0.4336, 0.7421, 0.0599], ["Se", 0.0991, 0.4095, 0.9959], ["Se", 0.0988, 0.4083, 0.1221], ["W", 0.4317, 0.2425, 0.0579], ["Se", 0.0984, 0.9085, 0.9958], ["Se", 0.0988, 0.9089, 0.1218], ["W", 0.5988, 0.5749, 0.059], ["Se", 0.2648, 0.2427, 0.9952], ["Se", 0.266, 0.2419, 0.1216], ["W", 0.7657, 0.9084, 0.0587], ["Se", 0.4324, 0.5762, 0.9964], ["Se", 0.4324, 0.5744, 0.1225], ["W", 0.5981, 0.0746, 0.0586], ["Se", 0.2678, 0.7414, 0.9969], ["Se", 0.266, 0.7428, 0.1225], ["W", 0.7644, 0.4082, 0.0591], ["Se", 0.4311, 0.0745, 0.9952], ["Se", 0.4311, 0.0762, 0.1207], ["W", 0.932, 0.7418, 0.059], ["Se", 0.5995, 0.4096, 0.9953], ["Se", 0.5974, 0.4074, 0.1218], ["W", 0.9324, 0.2421, 0.0588], ["Se", 0.5983, 0.9075, 0.9958], ["Se", 0.6009, 0.9099, 0.1218], ["Al", 0.1657, 0.9433, 0.5775], ["O", 0.2979, 0.7105, 0.523], ["Al", 0.8716, 0.4704, 0.74], ["O", 0.2492, 0.5896, 0.6245], ["Al", 0.3668, 0.6517, 0.6749], ["Al", 0.9559, 0.9708, 0.6414], ["O", 0.8666, 0.1918, 0.3963], ["O", 0.3965, 0.1185, 0.7605], ["Al", 0.2276, 0.7038, 0.5859], ["Al", 0.702, 0.8468, 0.3436], ["O", 0.5189, 0.4071, 0.5888], ["Al", 0.3881, 0.6865, 0.7936], ["Hf", 0.8146, 0.7456, 0.5545], ["Al", 0.9148, 0.9548, 0.4421], ["O", 0.3566, 0.253, 0.6907], ["O", 0.1446, 0.0467, 0.7779], ["O", 0.2799, 0.188, 0.3605], ["O", 0.05, 0.726, 0.8044], ["O", 0.783, 0.4877, 0.7922], ["O", 0.2727, 0.6938, 0.3321], ["O", 0.8362, 0.9536, 0.3061], ["O", 0.0766, 0.5259, 0.5544], ["Al", 0.9203, 0.6558, 0.4304], ["O", 0.5275, 0.4193, 0.3747], ["O", 0.1175, 0.7638, 0.6068], ["O", 0.5638, 0.0489, 0.2141], ["O", 0.3057, 0.4603, 0.3341], ["O", 0.7483, 0.6105, 0.4142], ["O", 0.6959, 0.3986, 0.5032], ["O", 0.1135, 0.7243, 0.909], ["O", 0.7121, 0.2185, 0.7935], ["O", 0.8547, 0.6727, 0.8801], ["O", 0.2333, 0.5106, 0.2559], ["Al", 0.6032, 0.6684, 0.6587], ["O", 0.99, 0.8302, 0.448], ["O", 0.6941, 0.7385, 0.6023], ["O", 0.4515, 0.4006, 0.7746], ["Al", 0.359, 0.1689, 0.4994], ["O", 0.0355, 0.1344, 0.465], ["O", 0.8036, 0.335, 0.6094], ["O", 0.8794, 0.0066, 0.8001], ["O", 0.7792, 0.5239, 0.3187], ["Al", 0.3667, 0.4066, 0.8308], ["O", 0.4548, 0.0929, 0.5133], ["O", 0.2822, 0.753, 0.8156], ["O", 0.5585, 0.7477, 0.7986], ["Al", 0.0563, 0.7576, 0.6685], ["O", 0.0803, 0.1023, 0.6791], ["O", 0.7171, 0.355, 0.7078], ["O", 0.6457, 0.0856, 0.5593], ["Al", 0.8795, 0.2158, 0.3319], ["O", 0.7259, 0.1532, 0.3031], ["O", 0.2452, 0.3305, 0.4244], ["Al", 0.0609, 0.1261, 0.8067], ["Al", 0.9004, 0.4964, 0.3453], ["Hf", 0.6337, 0.1116, 0.4885], ["Hf", 0.5887, 0.2941, 0.7849], ["Al", 0.3545, 0.3657, 0.3726], ["Al", 0.088, 0.2604, 0.6708], ["O", 0.4031, 0.0335, 0.3091], ["O", 0.0441, 0.5084, 0.7573], ["O", 0.007, 0.2909, 0.6165], ["O", 0.9266, 0.616, 0.7014], ["Al", 0.5363, 0.0601, 0.6103], ["Al", 0.6729, 0.5665, 0.3492], ["O", 0.2588, 0.978, 0.8586], ["O", 0.2567, 0.1259, 0.5529], ["Al", 0.1299, 0.5832, 0.4875], ["O", 0.7199, 0.7943, 0.7026], ["O", 0.5176, 0.2041, 0.6241], ["O", 0.5024, 0.6733, 0.4446], ["O", 0.2433, 0.6902, 0.4356], ["O", 0.0225, 0.2602, 0.7988], ["Al", 0.1775, 0.7946, 0.8517], ["Al", 0.2745, 0.0366, 0.3406], ["O", 0.5234, 0.7845, 0.6556], ["Al", 0.3687, 0.3984, 0.7187], ["Al", 0.162, 0.4192, 0.5877], ["O", 0.7581, 0.8544, 0.4058], ["Al", 0.3112, 0.1293, 0.8191], ["O", 0.3831, 0.9001, 0.5903], ["O", 0.8291, 0.2764, 0.4946], ["O", 0.6083, 0.668, 0.3264], ["O", 0.914, 0.233, 0.7025], ["Hf", 0.8245, 0.1471, 0.7683], ["Al", 0.8315, 0.1917, 0.6382], ["O", 0.2068, 0.8849, 0.5144], ["O", 0.8313, 0.0188, 0.6384], ["Al", 0.3766, 0.9111, 0.5239], ["Al", 0.1351, 0.3173, 0.4748], ["Al", 0.9001, 0.3264, 0.434], ["Al", 0.1608, 0.1527, 0.4157], ["Al", 0.1659, 0.9127, 0.4519], ["Al", 0.8157, 0.7016, 0.7093], ["O", 0.5826, 0.1865, 0.4264], ["O", 0.2306, 0.2314, 0.8375], ["O", 0.6801, 0.5642, 0.6743], ["O", 0.4608, 0.7958, 0.2472], ["Al", 0.8713, 0.6569, 0.8162], ["Al", 0.5793, 0.4485, 0.5276], ["Al", 0.7239, 0.8408, 0.7722], ["O", 0.4406, 0.548, 0.6835], ["O", 0.9558, 0.8343, 0.6743], ["O", 0.6907, 0.9702, 0.7412], ["Hf", 0.236, 0.048, 0.7129], ["O", 0.4938, 0.9092, 0.4773], ["O", 0.9856, 0.4076, 0.3238], ["O", 0.0226, 0.022, 0.3842], ["Hf", 0.4145, 0.6672, 0.3064], ["O", 0.1962, 0.3664, 0.7212], ["Al", 0.0038, 0.0465, 0.3203], ["Hf", 0.8698, 0.4424, 0.544], ["O", 0.0374, 0.2194, 0.3101], ["Al", 0.1973, 0.7356, 0.3785], ["O", 0.2403, 0.0251, 0.6366], ["O", 0.1264, 0.9973, 0.2979], ["O", 0.4644, 0.3367, 0.4809], ["O", 0.4778, 0.2408, 0.8439], ["O", 0.9758, 0.5949, 0.4824], ["O", 0.8066, 0.5607, 0.5796], ["O", 0.244, 0.0867, 0.4516], ["Al", 0.1662, 0.702, 0.7597], ["O", 0.994, 0.9146, 0.5811], ["O", 0.2374, 0.3362, 0.625], ["O", 0.2274, 0.9034, 0.3893], ["O", 0.0181, 0.6505, 0.3767], ["O", 0.2874, 0.5054, 0.8083], ["O", 0.4669, 0.492, 0.8817], ["O", 0.8115, 0.7369, 0.7751], ["Al", 0.1395, 0.4019, 0.3069], ["Al", 0.6727, 0.7231, 0.4547], ["O", 0.0706, 0.4242, 0.4531], ["Al", 0.1339, 0.42, 0.7722], ["O", 0.8053, 0.859, 0.4949], ["O", 0.2134, 0.3989, 0.5286], ["O", 0.8263, 0.4177, 0.4053], ["O", 0.3037, 0.672, 0.7323], ["O", 0.554, 0.8584, 0.3343], ["Hf", 0.6765, 0.398, 0.6391], ["Hf", 0.5487, 0.0045, 0.2862], ["O", 0.1851, 0.8329, 0.7147], ["Hf", 0.3443, 0.241, 0.6147], ["Al", 0.6746, 0.9322, 0.6752], ["O", 0.6528, 0.0742, 0.6569], ["Al", 0.4038, 0.7352, 0.4649], ["Hf", 0.6282, 0.3687, 0.4298], ["O", 0.658, 0.6131, 0.5067], ["H", 0.12, 0.9579, 0.2653], ["H", 0.6278, 0.1395, 0.2035], ["H", 0.197, 0.5356, 0.2278], ["H", 0.4347, 0.7899, 0.2123], ["H", 0.7671, 0.6224, 0.8954], ["H", 0.017, 0.6934, 0.9095], ["H", 0.3046, 0.007, 0.8908], ["H", 0.5131, 0.5888, 0.8784]]}, "definitions": "The barrier for holes is the channel's valence edge less the insulator's, and that for electrons is the insulator's conduction edge less the channel's. By our own rule, the glass's valence edge passes over one filled level for every 20 anions, which in oxides usually puts it 0.2 to 0.7 eV under the highest, and with nitrogen can put it further. Its conduction edge passes over up to as many empty levels that are spread over fewer than ten atoms.", "run_times": ["r²SCAN and HSE06 on the channel in our DFT code, 2 runs (3 to 12 atoms): 24 to 45 s each on 16 vCPUs (AMD EPYC, Intel Xeon).", "melt, quench and vibrations of the glass with PET-MAD, 6 runs (117 atoms): 940 to 1,363 s each on 4 vCPUs (Intel Xeon).", "r²SCAN relaxation of the glass in our DFT code, 6 runs (117 atoms): 84 to 136 s each on 16 vCPUs (AMD EPYC).", "levels of the glass in our DFT code, once with HSE06 and twice with dielectric-dependent PBE0, 6 runs (117 atoms): 218 to 411 s each on 16 vCPUs (AMD EPYC).", "melt and quench of the film with PET-MAD, 16 runs (155 atoms): 2,540 to 5,944 s each on 4 vCPUs (AMD EPYC).", "relaxation of the sheet on the film with PET-MAD and D3, 16 runs (191 atoms): 163 to 2,633 s each on 4 vCPUs (AMD EPYC, Intel Xeon).", "r²SCAN+rVV10 relaxation of the stack in our DFT code, 16 runs (191 atoms): 76 to 162 s each on 16 vCPUs (AMD EPYC, Intel Xeon)."]}